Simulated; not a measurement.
{"material": "amorphous SiO₂/largely crystalline HfO₂ with an oxide layer of 50% V and 50% Y", "family": "dipole layers between amorphous silica and largely crystalline hafnia", "design": {"dopant": "V", "codopant": "Y", "share": 50}, "added_cations_1e14_per_cm2": {"V": 3.63, "Y": 3.63}, "method": "Learned potentials made this structure. NEP89 quenched the two films, and PET-MAD relaxed them, and then, with every mass set to 25 u, melted the middle of the stack at 5000 K, held it at 3200 K for 4.5 ps, cooled it to 1400 K in 9 ps and then to 100 K, and relaxed it. r²SCAN at 500 eV (PAW, Γ point, dipole correction) then relaxed it for up to 12 steps, towards 0.12 eV/Å. Atoms tagged 0 stayed where the potentials put them, and those tagged 2 moved as one body. The undoped stacks' and crystalline oxides' values were calculated beforehand in the DFT code, with the same PAW files. A threshold shift is the vacuum step of a blank, which is the same stack with a layer of HfO₂, less this stack's.", "check_against_measurements": "This method missed its check: for six elements, differences between mean shifts were 0.32 V off, where 0.25 was allowed and predicting no change gives 0.44. That supports a large change's direction, and not its size. The other quantities are unchecked. No measured shift was compared for V. Measured with Y alone, in other stacks: −0.14 V for 0.1 nm of its oxide, and −0.22 V for 0.7 nm (Zheng et al., IEEE Transactions on Electron Devices, 2022).", "limits": "There is no silicon channel, gate metal or fixed charge, and the layer was put at the interface by hand. The potentials have no explicit long-range electrostatics. PET-MAD's energies favour large dipoles more than r²SCAN's do, so it probably exaggerates differences between layers. The slab's free faces can set its gap. The melt's height is fixed by an assumed volume for each oxide, which the added thickness mostly repeats.", "note": "This is one small glass. Its step scatters from glass to glass by 0.6 to 1.2 V, depending on the layer, so only the mean of many is a prediction. A state's shares are as the DFT code divides it among the atoms, and another division would give other shares.", "zero_of_the_shifts": "The blank only adds HfO₂ to HfO₂, which should shift nothing, yet its vacuum step lies 0.26 ± 0.05 V from that of the stack with no layer, for an unknown cause. So the zero of these shifts is unsure by about that much, and those from the blank were mostly more negative than the measured ones. This layer's mean shift is negative from the blank and positive from the stack with no layer, so the calculation doesn't show which way it moves a threshold.", "threshold_shift_of_all_cells_V": {"mean": -0.261, "standard_error": 0.068, "cells": 127, "mean_from_the_stack_with_no_layer": 0.007}, "r2SCAN": {"vacuum_step_hafnia_less_silica_eV": -0.741, "slab_gap_eV": 1.75, "highest_filled_state_shares": {"Si": 0.0, "O": 0.95, "Hf": 0.04, "V": 0.0, "Y": 0.0}, "lowest_empty_state_shares": {"Si": 0.0, "O": 0.22, "Hf": 0.01, "V": 0.76, "Y": 0.0}, "threshold_shift_V": -1.1, "largest_force_left_eV_per_angstrom": 0.105, "dopants": {"V": {"effective_coordination_number": 4.02, "oxygen_bond_angstrom": 1.75, "share_of_its_oxygens_on_Si": 0.12, "share_of_its_oxygens_on_Hf": 0.56}, "Y": {"effective_coordination_number": 5.2, "oxygen_bond_angstrom": 2.26, "share_of_its_oxygens_on_Si": 0.26, "share_of_its_oxygens_on_Hf": 0.63}}, "Si_O_Si_bridges": 44, "oxygens_on_one_Si": 8, "O_O_bonds": 0}, "structure_from_the_learned_potentials": {"cell_angstrom": [10.5, 10.5, 30.0], "elements": "Si O O O O Si Si O O O Si O Si O O Si Si O Si Si O O O O O O O Si O O Si O O O O O O O Si O Si Si O O Si O Si O O O O Si O O O O Si O O O Si O O Si O O Si O O Si Si Si O O O O Hf O O Hf Hf O O O O O Hf O O O O O Hf O O O Hf O O O O O O Hf O O Hf Hf Hf O O O O O Hf O O Hf Hf Hf O O Hf O O Hf O O O O Hf Hf O O Hf O Hf O Hf Hf O Hf Hf O O O O O V V O Y O Y Y O O O O O O O O Y V O V O", "tags": "111110100100100011010101010011010011110010011010100100100001111001011011112111211211121112121122212211112122121221111112222221212122112222122222111111111111111111111111", "positions_angstrom": [[9.215, 4.416, 11.965], [4.138, 5.781, 16.842], [1.803, 8.262, 11.25], [8.851, 8.307, 10.628], [8.235, 4.295, 13.199], [1.683, 9.349, 6.099], [9.181, 6.862, 9.848], [3.358, 4.165, 8.695], [4.925, 0.256, 5.856], [5.683, 5.294, 13.974], [9.61, 0.079, 6.283], [5.833, 0.377, 8.323], [3.256, 1.895, 11.613], [0.012, 7.313, 8.975], [5.95, 8.423, 5.527], [5.747, 9.278, 8.593], [8.244, 1.935, 10.223], [4.633, 2.022, 12.42], [7.364, 8.308, 6.371], [6.094, 1.342, 12.318], [2.105, 6.207, 7.942], [0.245, 4.443, 12.555], [8.967, 1.576, 6.105], [6.387, 7.71, 12.774], [4.511, 8.769, 7.648], [5.732, 8.849, 10.168], [7.072, 8.589, 7.954], [4.584, 9.181, 6.054], [8.854, 0.447, 10.571], [1.293, 0.072, 14.578], [1.116, 0.447, 8.404], [2.601, 0.426, 11.966], [8.209, 4.13, 6.795], [3.106, 8.949, 5.376], [4.45, 7.535, 14.677], [2.498, 5.928, 12.423], [6.766, 1.848, 10.928], [5.845, 10.205, 12.384], [8.014, 2.541, 7.027], [8.266, 6.064, 8.696], [5.862, 6.848, 14.108], [0.682, 6.831, 7.571], [0.907, 7.991, 6.492], [0.159, 9.892, 12.166], [5.561, 8.724, 11.79], [1.533, 2.036, 8.389], [9.097, 9.652, 11.512], [8.243, 2.182, 8.599], [1.504, 4.962, 10.266], [2.145, 10.183, 7.411], [6.48, 2.259, 6.62], [1.575, 9.857, 11.329], [10.131, 0.107, 7.841], [10.202, 5.732, 6.915], [6.872, 1.652, 13.681], [7.892, 6.78, 6.202], [8.597, 5.654, 7.146], [3.987, 2.076, 7.429], [8.492, 9.428, 5.964], [9.188, 5.798, 11.06], [1.663, 4.62, 11.859], [3.573, 6.538, 10.118], [9.078, 3.132, 10.922], [5.31, 1.259, 7.06], [0.48, 10.253, 5.405], [3.536, 1.902, 10.022], [3.064, 2.584, 8.627], [1.21, 10.363, 9.87], [4.079, 8.188, 12.087], [2.675, 5.5, 9.262], [2.985, 7.184, 11.505], [7.522, 6.492, 16.634], [1.871, 0.43, 19.056], [2.312, 8.447, 19.58], [2.001, 9.321, 22.81], [2.938, 3.886, 18.285], [3.795, 9.73, 18.982], [3.697, 5.982, 20.906], [8.999, 9.321, 22.809], [5.591, 6.698, 20.483], [1.816, 6.65, 20.44], [3.751, 8.995, 24.623], [5.207, 8.411, 19.525], [10.201, 8.519, 14.99], [0.186, 0.25, 21.046], [1.996, 1.348, 22.609], [8.855, 1.158, 17.206], [8.906, 5.268, 19.002], [3.859, 0.125, 20.855], [5.5, 4.069, 22.809], [7.216, 5.408, 20.913], [9.001, 4.073, 22.812], [0.389, 9.429, 19.518], [7.196, 2.788, 20.697], [3.749, 1.302, 24.563], [0.249, 6.554, 24.574], [3.751, 10.434, 23.092], [8.499, 9.682, 13.015], [7.25, 6.553, 24.568], [2.001, 4.073, 22.807], [0.289, 5.364, 20.949], [9.079, 0.139, 19.029], [0.372, 2.677, 20.258], [7.272, 9.124, 18.861], [0.252, 3.743, 24.622], [7.262, 0.243, 20.929], [5.5, 7.848, 24.199], [0.249, 10.436, 23.093], [7.23, 4.163, 19.172], [7.248, 3.743, 24.624], [7.169, 1.951, 16.466], [0.249, 8.996, 24.622], [8.998, 1.349, 22.612], [3.796, 2.661, 20.63], [5.528, 1.594, 20.445], [9.423, 8.06, 18.764], [0.195, 2.13, 17.086], [8.924, 1.541, 20.516], [9.088, 6.727, 20.434], [8.999, 7.849, 24.2], [9.001, 6.6, 22.615], [3.751, 6.553, 24.571], [5.499, 2.597, 24.198], [5.497, 1.348, 22.612], [0.249, 1.303, 24.565], [2.099, 1.702, 20.604], [7.248, 8.994, 24.623], [7.786, 9.862, 16.962], [5.498, 6.596, 22.615], [7.071, 4.915, 16.75], [9.0, 2.598, 24.198], [1.999, 7.85, 24.203], [5.813, 0.295, 18.701], [0.227, 7.935, 20.9], [0.25, 5.188, 23.1], [5.501, 9.319, 22.807], [3.751, 5.186, 23.098], [7.25, 1.302, 24.57], [0.174, 7.467, 17.063], [7.25, 5.185, 23.097], [1.998, 6.6, 22.618], [2.0, 2.598, 24.195], [7.251, 10.436, 23.096], [3.75, 3.744, 24.623], [0.63, 9.425, 17.389], [3.684, 8.648, 17.122], [6.961, 7.374, 17.86], [8.663, 2.677, 18.672], [10.278, 9.952, 14.214], [4.436, 4.244, 17.787], [1.886, 7.061, 15.899], [6.875, 3.696, 14.756], [2.405, 3.191, 12.044], [1.721, 0.679, 16.725], [0.153, 4.021, 18.6], [5.418, 5.238, 19.02], [9.136, 6.46, 16.438], [6.964, 7.288, 15.255], [4.729, 3.073, 16.309], [3.737, 0.95, 17.624], [9.27, 0.534, 15.163], [5.604, 2.848, 18.573], [7.446, 7.904, 20.539], [7.185, 10.125, 14.832], [3.533, 7.267, 16.159], [5.27, 0.384, 15.723], [5.315, 1.493, 16.97], [1.038, 6.205, 18.474]]}, "structure_after_r2SCAN": {"cell_angstrom": [10.5, 10.5, 30.0], "elements": "Si O O O O Si Si O O O Si O Si O O Si Si O Si Si O O O O O O O Si O O Si O O O O O O O Si O Si Si O O Si O Si O O O O Si O O O O Si O O O Si O O Si O O Si O O Si Si Si O O O O Hf O O Hf Hf O O O O O Hf O O O O O Hf O O O Hf O O O O O O Hf O O Hf Hf Hf O O O O O Hf O O Hf Hf Hf O O Hf O O Hf O O O O Hf Hf O O Hf O Hf O Hf Hf O Hf Hf O O O O O V V O Y O Y Y O O O O O O O O Y V O V O", "tags": "111110100100100011010101010011010011110010011010100100100001111001011011112111211211121112121122212211112122121221111112222221212122112222122222111111111111111111111111", "positions_angstrom": [[9.226, 4.456, 11.925], [4.285, 6.027, 16.648], [1.828, 8.229, 11.25], [8.814, 8.334, 10.549], [8.232, 4.417, 13.14], [1.683, 9.349, 6.099], [9.174, 6.882, 9.825], [3.358, 4.165, 8.695], [4.925, 0.256, 5.856], [5.657, 5.364, 13.856], [9.61, 0.079, 6.283], [5.833, 0.377, 8.323], [3.248, 1.881, 11.595], [0.012, 7.313, 8.975], [5.95, 8.423, 5.527], [5.747, 9.278, 8.593], [8.226, 1.955, 10.206], [4.624, 2.017, 12.395], [7.364, 8.308, 6.371], [6.084, 1.357, 12.231], [2.105, 6.207, 7.942], [0.247, 4.432, 12.524], [8.967, 1.576, 6.105], [6.483, 7.679, 12.58], [4.511, 8.769, 7.648], [5.708, 8.867, 10.144], [7.072, 8.589, 7.954], [4.584, 9.181, 6.054], [8.864, 0.483, 10.535], [1.388, 0.08, 14.373], [1.116, 0.447, 8.404], [2.616, 0.401, 11.923], [8.209, 4.13, 6.795], [3.106, 8.949, 5.376], [4.727, 7.769, 14.56], [2.522, 5.908, 12.426], [6.715, 1.839, 10.817], [5.85, 10.218, 12.349], [8.014, 2.541, 7.027], [8.266, 6.064, 8.696], [6.022, 6.886, 13.965], [0.682, 6.831, 7.571], [0.907, 7.991, 6.492], [0.158, 9.874, 12.069], [5.576, 8.732, 11.754], [1.533, 2.036, 8.389], [9.085, 9.664, 11.438], [8.243, 2.182, 8.599], [1.508, 4.958, 10.266], [2.145, 10.183, 7.411], [6.48, 2.259, 6.62], [1.601, 9.82, 11.294], [10.131, 0.107, 7.841], [10.202, 5.732, 6.915], [6.948, 1.733, 13.511], [7.892, 6.78, 6.202], [8.597, 5.654, 7.146], [3.987, 2.076, 7.429], [8.492, 9.428, 5.964], [9.234, 5.834, 11.035], [1.675, 4.611, 11.856], [3.588, 6.519, 10.119], [9.038, 3.161, 10.91], [5.31, 1.259, 7.06], [0.48, 10.253, 5.405], [3.54, 1.894, 10.011], [3.064, 2.584, 8.627], [1.239, 10.31, 9.836], [4.103, 8.185, 12.078], [2.675, 5.5, 9.262], [3.02, 7.163, 11.513], [7.746, 6.549, 16.441], [2.067, 0.559, 18.769], [2.547, 8.608, 19.337], [2.223, 9.517, 22.498], [3.154, 4.075, 18.04], [3.995, 9.903, 18.736], [3.926, 6.158, 20.608], [9.222, 9.517, 22.496], [5.819, 6.878, 20.187], [2.049, 6.807, 20.138], [3.974, 9.191, 24.311], [5.437, 8.597, 19.23], [10.21, 8.603, 14.849], [0.407, 0.435, 20.739], [2.219, 1.545, 22.296], [9.07, 1.286, 16.946], [9.143, 5.399, 18.728], [4.067, 0.318, 20.574], [5.722, 4.266, 22.497], [7.436, 5.588, 20.601], [9.223, 4.269, 22.5], [0.604, 9.579, 19.239], [7.425, 2.956, 20.399], [3.972, 1.498, 24.251], [0.471, 6.75, 24.261], [3.974, 10.63, 22.78], [8.489, 9.696, 12.923], [7.473, 6.749, 24.256], [2.224, 4.269, 22.495], [0.513, 5.537, 20.64], [9.303, 0.291, 18.754], [0.587, 2.847, 19.913], [7.479, 9.284, 18.625], [0.475, 3.939, 24.31], [7.478, 0.406, 20.601], [5.722, 8.045, 23.887], [0.472, 10.632, 22.781], [7.448, 4.333, 18.864], [7.471, 3.939, 24.312], [7.313, 1.996, 16.219], [0.472, 9.193, 24.31], [9.22, 1.545, 22.3], [4.0, 2.84, 20.333], [5.738, 1.795, 20.158], [9.633, 8.203, 18.479], [0.419, 2.215, 16.794], [9.152, 1.725, 20.211], [9.312, 6.876, 20.142], [9.222, 8.045, 23.887], [9.224, 6.796, 22.302], [3.974, 6.749, 24.259], [5.722, 2.794, 23.886], [5.72, 1.544, 22.3], [0.472, 1.499, 24.253], [2.309, 1.872, 20.291], [7.471, 9.19, 24.311], [7.985, 9.97, 16.738], [5.72, 6.792, 22.303], [7.236, 4.987, 16.61], [9.222, 2.794, 23.886], [2.222, 8.046, 23.89], [6.005, 0.484, 18.405], [0.447, 8.092, 20.605], [0.473, 5.384, 22.787], [5.723, 9.516, 22.494], [3.973, 5.383, 22.785], [7.473, 1.498, 24.257], [0.344, 7.604, 16.785], [7.473, 5.381, 22.785], [2.221, 6.796, 22.306], [2.223, 2.794, 23.882], [7.474, 10.632, 22.783], [3.972, 3.94, 24.31], [0.815, 9.56, 17.117], [3.76, 8.917, 16.862], [7.198, 7.472, 17.644], [8.866, 2.83, 18.346], [10.344, 10.023, 14.054], [4.645, 4.434, 17.529], [2.069, 7.28, 15.559], [6.875, 3.759, 14.63], [2.392, 3.168, 12.036], [1.958, 0.77, 16.45], [0.372, 4.18, 18.248], [5.614, 5.4, 18.758], [9.357, 6.462, 16.247], [7.205, 7.25, 15.031], [4.914, 3.261, 16.076], [3.907, 1.203, 17.46], [9.383, 0.698, 14.905], [5.797, 3.031, 18.308], [7.676, 8.075, 20.281], [7.256, 10.292, 14.706], [3.689, 7.489, 15.942], [5.318, 0.548, 15.505], [5.467, 1.637, 16.768], [1.276, 6.368, 18.161]]}, "run_times": ["melt and quench of 2 cells with the learned potential PET-MAD, 64 runs (168 atoms): 2,280 to 5,525 s each on 4 vCPUs (AMD EPYC, Intel Xeon).", "r²SCAN relaxation, 128 runs (168 atoms): 89 to 735 s each on 16 vCPUs (AMD EPYC, Intel Xeon).", "HSE06 single point, 4 runs (168 atoms): 454 to 712 s each on 16 vCPUs (AMD EPYC)."]}